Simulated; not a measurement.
{"formula": "ZrCrNi4", "space_group": "F-43m", "property": "electric field gradients and quadrupole couplings", "method": {"name": "r²SCAN", "program": "our DFT code", "known_error": "In our tests on 74 crystals, none a known magnet or with a U, 83 quadrupole couplings lay typically 10% from the measured ones, but small ones can be far off, and in four salts with nearly degenerate d orbitals Fe's Mössbauer splittings were mostly 1.6 to 3 times too large."}, "notes": ["The gradients are for atoms at rest. Vzz is the tensor's principal value of largest size. A coupling is the size of eQVzz/h, for the isotope's tabulated quadrupole moment Q (Stone, IAEA, INDC(NDS)-0833, 2021).", "The gradient at Ni is less sure than the known error says. In our repeats of gradients over 0.3 × 10²¹ V/m² that passed our other checks, our DFT code's and VASP's sizes differed by over a quarter at 17 of 48 sites of Ni and 12 of 44 of Ir, against 4% of all others.", "The remaining notes are on the crystal's structure and ground state.", "r²SCAN puts the magnetic metals Cr, Fe and Co too low in energy beside many of their compounds, so one that has been made can seem unstable, most of all where that element is among its competing phases.", "r²SCAN can give a metal moments that are too large, or that the real one lacks, and can choose the wrong order."], "caution": "Some of these results are doubtful; see the notes after them.", "structure": {"cell": {"a": 6.755}, "sites": [["Zr", "4a", 0, 0, 0], ["Cr", "4c", 0.25, 0.25, 0.25], ["Ni", "16e", 0.6241, 0.6241, 0.6241]], "relaxed_in": "r²SCAN", "starting_structure": "a calculated one from the Alexandria database"}, "values": {"sites": {"Zr": {"Vzz_1e21_V_per_m2": -0.34, "asymmetry": 0.0, "isotope": "91Zr", "quadrupole_coupling_size_MHz": 1.45, "highest_NQR_line_MHz": 0.434}, "Cr": {"Vzz_1e21_V_per_m2": -0.35, "asymmetry": 0.4, "isotope": "53Cr", "quadrupole_coupling_size_MHz": 1.28, "highest_NQR_line_MHz": 0.659}, "Ni": {"Vzz_1e21_V_per_m2": -1.06, "asymmetry": 0.22, "Vzz_axis": "along ⟨111⟩", "isotope": "61Ni", "quadrupole_coupling_size_MHz": 4.15, "highest_NQR_line_MHz": 2.09}}}, "ground_state": {"method": "r²SCAN", "program": "our DFT code", "energy_above_hull_meV_per_atom": 13, "magnetic_order": "antiferromagnetic"}, "notes_on_the_results": {"notes": ["By Löwdin's projections, Ni's d orbitals hold 8.84 electrons, and dxy + dx²−y² − (dxz + dyz)/2 − dz² is +0.07, with z along the axis of Vzz. These counts move charge from anions to cations, so they compare only between sites with like neighbours, and to about 0.03 electron. A positive imbalance makes Vzz more positive, but uneven p orbitals, which aren't counted, often outweigh it.", "At Zr and Cr, a coarser mesh of k-points may change the gradient by up to a quarter, or by 0.04 × 10²¹ V/m² where it is small.", "The gradients are those of the magnetic state, whose order, uneven filling of the orbitals or slight distortion can give a site a gradient or an asymmetry that the structure's symmetry forbids. Where it makes a site's atoms differ, the largest is given. Vzz runs from −1.06 to −0.87 at Ni and from −0.34 to +0.03 at Zr. An NQR line leaves out the hyperfine field of that order, which would split it."]}, "run_times": {"this_property": ["Our DFT code, r²SCAN single point with electric field gradients, 2 runs (24 atoms, spin-polarised): 2.4 min (288 k-points) and 5.2 min (588 k-points) on 16 vCPUs (Intel Xeon).", "Our DFT code, r²SCAN single point (24 atoms, 288 k-points, spin-polarised): 1.9 min on 16 vCPUs (Intel Xeon).", "Together these used 2.5 vCPU-hours."]}}